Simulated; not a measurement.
{"series": "Core levels after a step on bare Ir(111): first a precursor of Mo dissociates at its bond to Cl; and in this step the fragment gives Cl to the face", "what_changes": "the rest of the precursor", "about": "These values are gathered from the members' own records, and the series may have further members that aren't given here. A pair of members is compared in the methods that have both. The methods disagree on it if two put it in opposite orders, each by more than any stated margin, and it's otherwise too close to tell if one is within that margin. Signs are counted likewise. A percentage is null where the mean size is within the margin. Agreement between methods doesn't show that they're right.", "quantities": [{"quantity": "Mo 3d5/2 binding energy from the Fermi level, in eV", "methods_and_checks": ["Plane-wave PAW DFT in VASP 6.6.1, as the difference of total energies with and without a core hole, corrected on a surface for the hole's periodic images. Each functional takes the same structure, which r²SCAN+rVV10 in our DFT code relaxed, mostly from a learned potential's proposal. Each element's binding energies are tied to one measured line, so the functionals' agreement on their size shows little, and it's their changes between members that test them. The runs have a frozen core, and on our test molecules r²SCAN's 2p shifts of Al, Si, P and S were on average 6 to 7% larger than all-electron PySCF's, by up to 0.6 eV, and some metals' were off by as large a share or more. A small shift whose initial- and final-state parts nearly cancel can be off by a larger one. A member with unlike atoms of an element gives the sort that its note names. Unless the quantity names an element, that atom can be of another element from one member to the next, as the one that binds comes first. Outside metals each face has its own zero, its vacuum level, so a change of binding energy between faces includes that of their potentials, and spectra wouldn't show it as it stands. Members can differ in their site and coverage, and their own records have the known errors."], "members": [{"member": "MoCl₅", "note": "3d5/2 of Mo in Cl3Mo, bonded to 3 Cl, and to 3 Ir of the surface; its sort is unchecked against measurements", "r²SCAN": 228.68, "RPBE": 228.57, "PBEsol": 228.57}, {"member": "MoO₂Cl₂", "note": "3d5/2 of Mo in MoO2, bonded to 2 O, and to 2 Ir of the surface; its sort is unchecked against measurements", "r²SCAN": 229.0, "RPBE": 228.85, "PBEsol": 228.81}], "agreement": {"margin": 0.1, "all methods": {"on_each_member's_sign": {"agree": 2, "disagree": 0}, "on_each_pair's_order": {"agree": 1, "disagree": 0}}, "RPBE against r²SCAN": {"on_each_member's_sign": {"agree": 2, "disagree": 0}, "on_each_pair's_order": {"agree": 1, "disagree": 0}, "mean_difference": -0.13, "mean_absolute_difference_as_percent_of_the_mean_size": 0.1, "mean_absolute_difference_in_changes_between_members_as_percent_of_their_mean_size": 12.5}, "PBEsol against r²SCAN": {"on_each_member's_sign": {"agree": 2, "disagree": 0}, "on_each_pair's_order": {"agree": 1, "disagree": 0}, "mean_difference": -0.15, "mean_absolute_difference_as_percent_of_the_mean_size": 0.1, "mean_absolute_difference_in_changes_between_members_as_percent_of_their_mean_size": 25.0}}}, {"quantity": "Cl 2p3/2 binding energy from the Fermi level, in eV", "methods_and_checks": ["Plane-wave PAW DFT in VASP 6.6.1, as the difference of total energies with and without a core hole, corrected on a surface for the hole's periodic images. Each functional takes the same structure, which r²SCAN+rVV10 in our DFT code relaxed, mostly from a learned potential's proposal. Each element's binding energies are tied to one measured line, so the functionals' agreement on their size shows little, and it's their changes between members that test them. The runs have a frozen core, and on our test molecules r²SCAN's 2p shifts of Al, Si, P and S were on average 6 to 7% larger than all-electron PySCF's, by up to 0.6 eV, and some metals' were off by as large a share or more. A small shift whose initial- and final-state parts nearly cancel can be off by a larger one. A member with unlike atoms of an element gives the sort that its note names. Unless the quantity names an element, that atom can be of another element from one member to the next, as the one that binds comes first. Outside metals each face has its own zero, its vacuum level, so a change of binding energy between faces includes that of their potentials, and spectra wouldn't show it as it stands. Members can differ in their site and coverage, and their own records have the known errors."], "members": [{"member": "MoCl₅", "note": "2p3/2 of Cl, bonded to 3 Ir of the surface; its sort is unchecked against measurements", "r²SCAN": 198.64, "RPBE": 198.73, "PBEsol": 198.79}, {"member": "MoO₂Cl₂", "note": "2p3/2 of Cl, bonded to 3 Ir of the surface; its sort is unchecked against measurements", "r²SCAN": 198.7, "RPBE": 198.8, "PBEsol": 198.85}], "agreement": {"margin": 0.1, "all methods": {"on_each_member's_sign": {"agree": 2, "disagree": 0}, "on_each_pair's_order": {"agree": 0, "disagree": 0, "too_close_to_tell": 1}}, "RPBE against r²SCAN": {"on_each_member's_sign": {"agree": 2, "disagree": 0}, "on_each_pair's_order": {"agree": 0, "disagree": 0, "too_close_to_tell": 1}, "mean_difference": 0.095, "mean_absolute_difference_as_percent_of_the_mean_size": 0.0, "mean_absolute_difference_in_changes_between_members_as_percent_of_their_mean_size": null}, "PBEsol against r²SCAN": {"on_each_member's_sign": {"agree": 2, "disagree": 0}, "on_each_pair's_order": {"agree": 0, "disagree": 0, "too_close_to_tell": 1}, "mean_difference": 0.15, "mean_absolute_difference_as_percent_of_the_mean_size": 0.1, "mean_absolute_difference_in_changes_between_members_as_percent_of_their_mean_size": null}}}, {"quantity": "shift from the substrate's own line, of a surface atom that the species has changed, in eV", "methods_and_checks": ["Plane-wave PAW DFT in VASP 6.6.1, as the difference of total energies with and without a core hole, corrected on a surface for the hole's periodic images. Each functional takes the same structure, which r²SCAN+rVV10 in our DFT code relaxed, mostly from a learned potential's proposal. Each element's binding energies are tied to one measured line, so the functionals' agreement on their size shows little, and it's their changes between members that test them. The runs have a frozen core, and on our test molecules r²SCAN's 2p shifts of Al, Si, P and S were on average 6 to 7% larger than all-electron PySCF's, by up to 0.6 eV, and some metals' were off by as large a share or more. A small shift whose initial- and final-state parts nearly cancel can be off by a larger one. A member with unlike atoms of an element gives the sort that its note names. Unless the quantity names an element, that atom can be of another element from one member to the next, as the one that binds comes first. Outside metals each face has its own zero, its vacuum level, so a change of binding energy between faces includes that of their potentials, and spectra wouldn't show it as it stands. Members can differ in their site and coverage, and their own records have the known errors."], "members": [{"member": "MoCl₅", "note": "4f7/2 of surface Ir bonded to 9 Ir, and to Cl and Mo of the species; its sort is unchecked against measurements", "r²SCAN": -0.21, "RPBE": -0.21, "PBEsol": -0.2}, {"member": "MoO₂Cl₂", "note": "4f7/2 of surface Ir bonded to 9 Ir, and to O of the species; its sort is unchecked against measurements", "r²SCAN": -0.09, "RPBE": -0.09, "PBEsol": -0.09}], "agreement": {"margin": 0.1, "all methods": {"on_each_member's_sign": {"agree": 1, "disagree": 0, "too_close_to_tell": 1}, "on_each_pair's_order": {"agree": 1, "disagree": 0}}, "RPBE against r²SCAN": {"on_each_member's_sign": {"agree": 1, "disagree": 0, "too_close_to_tell": 1}, "on_each_pair's_order": {"agree": 1, "disagree": 0}, "mean_difference": 0.0, "mean_absolute_difference_as_percent_of_the_mean_size": 0.0, "mean_absolute_difference_in_changes_between_members_as_percent_of_their_mean_size": 0.0}, "PBEsol against r²SCAN": {"on_each_member's_sign": {"agree": 1, "disagree": 0, "too_close_to_tell": 1}, "on_each_pair's_order": {"agree": 1, "disagree": 0}, "mean_difference": 0.005, "mean_absolute_difference_as_percent_of_the_mean_size": 3.3, "mean_absolute_difference_in_changes_between_members_as_percent_of_their_mean_size": 8.3}}}]}